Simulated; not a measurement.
{"formula": "Y4GaGe3", "space_group": "Pmm2", "property": "electric field gradients and quadrupole couplings", "method": {"name": "r²SCAN", "program": "dft", "known_error": "In our tests on 74 crystals, 83 quadrupole couplings of various elements lay typically 10% from the measured ones, and within 25% four times in five, though small ones can be far off."}, "notes": ["The gradients are for atoms at rest. Vzz is the tensor's principal value of largest size. A coupling is the size of eQVzz/h, for the isotope's tabulated quadrupole moment Q (Stone, IAEA, INDC(NDS)-0833, 2021). A site's number counts its element's sites in the structure's order."], "caution": "Some of these results are doubtful; see the notes after them.", "structure": {"cell": {"a": 3.962, "b": 4.316, "c": 10.753}, "sites": [["Y", "1a", 0, 0, 0], ["Y", "1b", 0, 0.5, 0.4989], ["Y", "1c", 0.5, 0, 0.2765], ["Y", "1d", 0.5, 0.5, 0.777], ["Ga", "1a", 0, 0, 0.7169], ["Ge", "1b", 0, 0.5, 0.2231], ["Ge", "1c", 0.5, 0, 0.5582], ["Ge", "1d", 0.5, 0.5, 0.0551]], "relaxed_in": "r²SCAN", "starting_structure": "a calculated one, made by putting other elements into a structure from the Materials Project or the Crystallography Open Database and relaxing it with the learned potential PET-OMat"}, "values": {"sites": {"Y1": {"Vzz_1e21_V_per_m2": -0.86, "asymmetry": 0.26}, "Y2": {"Vzz_1e21_V_per_m2": -0.97, "asymmetry": 0.66}, "Y3": {"Vzz_1e21_V_per_m2": -0.93, "asymmetry": 0.98}, "Y4": {"Vzz_1e21_V_per_m2": -3.81, "asymmetry": 0.26}, "Ga": {"Vzz_1e21_V_per_m2": -6.13, "asymmetry": 0.68, "Vzz_axis": "along b", "isotope": "69Ga", "quadrupole_coupling_size_MHz": 25.4, "highest_NQR_line_MHz": 13.6}, "Ge1": {"Vzz_1e21_V_per_m2": -9.62, "asymmetry": 0.15, "isotope": "73Ge", "quadrupole_coupling_size_MHz": 45.6, "highest_NQR_line_MHz": 7.58}, "Ge2": {"Vzz_1e21_V_per_m2": -5.87, "asymmetry": 0.14, "isotope": "73Ge", "quadrupole_coupling_size_MHz": 27.8, "highest_NQR_line_MHz": 4.63}, "Ge3": {"Vzz_1e21_V_per_m2": -9.86, "asymmetry": 0.15, "isotope": "73Ge", "quadrupole_coupling_size_MHz": 46.7, "highest_NQR_line_MHz": 7.78}}}, "ground_state": {"method": "r²SCAN", "program": "dft", "energy_above_hull_meV_per_atom": 10, "magnetic_order": "none"}, "notes_on_the_results": {"notes": ["By Löwdin's projections, Ga's p orbital along the axis of Vzz holds 0.97 electrons, and the two across it 0.77 each on average. These counts move charge from anions to cations, so they compare only between sites with like neighbours, and to about 0.03 electron. In our tests an imbalance of under 0.2 electron followed the gradient poorly.", "At Y1, Y2, Y3, Y4, Ge1, Ge2 and Ge3, a coarser mesh of k-points may change the gradient by up to a quarter, or by 0.04 × 10²¹ V/m² where it is small.", "Where the asymmetry is near 1, Vzz's sign and axis say little."]}, "run_times": {"this_property": ["r²SCAN single point with electric field gradients, 2 runs (8 atoms): 15 s (1,040 k-points) and 30 s (2,100 k-points) on 16 vCPUs (AMD EPYC).", "r²SCAN single point (8 atoms, 486 k-points): 40 s on 4 vCPUs (AMD EPYC).", "Together these used 15 vCPU-minutes."]}}